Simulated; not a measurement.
{"formula": "ZnTe", "space_group": "Pmmn", "property": "refractive index and optical absorption", "method": {"name": "r²SCAN+rVV10 by independent particles, moved to HSE06's gap, without excitons, local fields, phonons or spin–orbit coupling", "program": "dft", "known_error": "In our tests on 54 crystals with direct gaps over 1.2 eV, it missed the refractive index measured below the gap by 3% on average, while Abbe numbers were about a quarter too high, and absorption near the edge was often only half the measured."}, "notes": ["If p, d or f levels of Te form a band edge, spin–orbit coupling mixes them, which can shrink the spread between polarisations.", "The onsets share the error of HSE06's gap. In our tests on 150 semiconductors to which it gave 1 to 4 eV, HSE06 missed the measured gap by 0.3 eV on average, and was up to about 1 eV too narrow in ionic ones.", "The remaining notes are on the crystal's structure and ground state.", "The gap in r²SCAN+rVV10 is typically 20 to 30% too narrow, by our tests.", "With spin–orbit coupling a gap in r²SCAN+rVV10 is usually too narrow, so it needn't be nearer the real one than the gap without."], "caution": "Some of these results are doubtful; see the notes after them.", "structure": {"origin_choice": 2, "cell": {"a": 4.28, "b": 13.344, "c": 6.295}, "sites": [["Zn", "2a", 0.25, 0.25, 0.058], ["Zn", "4e", 0.25, 0.6069, 0.458], ["Te", "2b", 0.25, 0.75, 0.1785], ["Te", "4e", 0.25, 0.0889, 0.3031]], "relaxed_in": "r²SCAN+rVV10", "starting_structure": "a calculated one from the Alexandria database"}, "values": {"refractive_index_at_long_wavelengths": 2.72, "electronic_permittivity": 7.4, "refractive_index_at_589_nm": 3.04, "refractive_index_at_589_nm_by_polarisation": {"along a": 3.01, "along b": 3.15, "along c": 2.95}, "birefringence_at_long_wavelengths": 0.133, "birefringence_at_589_nm": 0.201, "abbe_number": null, "onset_of_direct_absorption_at_1_per_μm_eV": 2.48, "onset_above_band_gap_eV": 0.31, "onset_of_direct_absorption_at_10_per_μm_eV": 3.0, "direct_absorption_at_589_nm_per_μm": 0, "efficiency_of_an_ideal_solar_cell_0.5_μm_thick_by_direct_absorption_percent": 12.7}, "measured": ["Measured on ZnTe (F-43m): electronic permittivity 7.28.", "Measured on ZnTe (F-43m): electronic permittivity 7.28 (300 K).", "Measured on ZnTe (F-43m): electronic permittivity 7.3 (optical dielectric constant).", "Measured on ZnTe (zincblende, F-43m): refractive index 2.8 (at 1030 nm).", "Measured on ZnTe (zincblende, F-43m): refractive index 3.06 (single crystal, at 589 nm, 298 K).", "Measured on ZnTe (cubic, point group -43m, F-43m): refractive index 3.01 (single crystal, at 616 nm).", "Measured on ZnTe (cubic, F-43m): refractive index 2.99 (at 633 nm).", "Measured on ZnTe (zincblende, F-43m): refractive index 2.72 (at 2870 nm).", "Measured on ZnTe (sphalerite, F-43m): refractive index 2.71 (298 K, average between LO phonon and gap (n infinity))."], "ground_state": {"method": "r²SCAN+rVV10", "program": "dft", "energy_above_hull_meV_per_atom": 108, "magnetic_order": "none"}, "notes_on_the_results": {"notes": ["Every transition is moved up by 0.46 eV, which makes the least direct gap 2.27 eV, as in HSE06. The band gap in HSE06 is 2.17 eV, and without phonons nothing is absorbed between the two.", "The transition across r²SCAN+rVV10's least direct gap, at Γ, is allowed: its Kane energy 2|p|²/m is 3.60 eV, as a mean over polarisations (11 along a, 0.00 along b and 0.00 along c).", "Some polarisation reaches 1 per μm at 2.30 eV, and at 2.57 eV all of them do, a spread of 0.27 eV. By axis, it is first reached at 2.30 eV along a, 2.57 eV along b and 2.52 eV along c.", "Up to 9 eV, the mean ε₂, smoothed by 0.1 eV, has a peak of 13 at 5.0 eV.", "The mean index rises by 0.3780 from 656 to 486 nm, for an Abbe number of 5.4, which doesn't count, since the crystal absorbs at or near those wavelengths.", "Sunlight (AM1.5G) offers 11.1 mA/cm² above the band gap of 2.17 eV, of which a film 500 nm thick on a mirror, with no reflection at its front, absorbs 7.4 by direct transitions. With only the radiative loss of a perfect absorber with that gap, a film's efficiency would be 12.7%.", "Spin–orbit coupling, which is left out, narrows the least direct gap by 0.23 eV, and may move the onsets by as much. The absorption at 589 nm could then be much stronger.", "The remaining notes are on the crystal's structure and ground state.", "The crystal lies 108 meV per atom above another structure of this formula, a measured one (COD 1540181) in space group F-43m."]}, "run_times": {"this_property": ["HSE06 single point with band energies (12 atoms, 24 k-points, bands at 3 k-points): 19 s on 16 vCPUs (AMD EPYC).", "r²SCAN+rVV10 single point with independent-particle optics (12 atoms, 60 k-points, 30-point k-mesh for the optics, 148 bands, k·p interpolation between the k-points): 74 s on 4 vCPUs (AMD EPYC).", "r²SCAN+rVV10 single point with independent-particle optics (12 atoms, 60 k-points, 1 k-point for the optics, 23 empty bands): 37 s on 4 vCPUs (AMD EPYC).", "Together these used 12 vCPU-minutes."]}}